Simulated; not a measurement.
{"formula": "KLiPdF5", "space_group": "C2/c", "property": "refractive index and optical absorption", "method": {"name": "r²SCAN by independent particles, moved to HSE06's gap, without excitons, local fields, phonons or spin–orbit coupling", "program": "dft", "known_error": "We have no test on magnets, and in our tests on 54 other crystals with direct gaps over 1.2 eV, it missed the refractive index measured below the gap by 3% on average."}, "notes": ["The onsets share the error of HSE06's gap. In our one test on a magnet of a 4d or 5d metal HSE06's gap was about 2 eV wider than the measured one, and in 44 magnetic insulators of 3d metals it missed by 0.7 eV on average.", "Coordinates of k are in the reciprocal axes of the conventional cell.", "The remaining notes are on the crystal's structure and ground state.", "r²SCAN can choose the wrong magnetic order, or give one to a crystal that really has none."], "caution": "Some of these results are doubtful; see the notes after them.", "structure": {"cell": {"a": 7.264, "b": 9.061, "c": 8.096, "beta": 114.59}, "sites": [["K", "4e", 0, 0.0743, 0.25], ["Li", "4e", 0, 0.4551, 0.25], ["Pd", "4c", 0.25, 0.25, 0], ["F", "4e", 0, 0.7901, 0.25], ["F", "8f", 0.0679, 0.3181, 0.107], ["F", "8f", 0.2475, 0.4533, 0.91]], "relaxed_in": "r²SCAN", "starting_structure": "a calculated one from the Alexandria database"}, "values": {"refractive_index_at_long_wavelengths": 1.83, "electronic_permittivity": 3.36, "refractive_index_at_589_nm": 2.1, "refractive_index_at_589_nm_by_polarisation": {"along b": 1.58, "at 28° from a": 1.58, "at 52° from c": 2.87}, "birefringence_at_long_wavelengths": 0.737, "birefringence_at_589_nm": 1.291, "abbe_number": null, "onset_of_direct_absorption_at_1_per_μm_eV": 2.64, "onset_above_band_gap_eV": 0.09, "onset_of_direct_absorption_at_10_per_μm_eV": 2.89, "direct_absorption_at_589_nm_per_μm": 0, "efficiency_of_an_ideal_solar_cell_0.5_μm_thick_by_direct_absorption_percent": 9.2}, "ground_state": {"method": "r²SCAN", "program": "dft", "energy_above_hull_meV_per_atom": 35, "magnetic_order": "antiferromagnetic"}, "notes_on_the_results": {"notes": ["Every transition is moved up by 1.72 eV, which makes the least direct gap 2.59 eV, as in HSE06. The band gap in HSE06 is 2.55 eV, and without phonons nothing is absorbed between the two.", "The transition across r²SCAN's least direct gap, at a point near k = (0.24, 0.8, 0.27), is forbidden or nearly so: its Kane energy 2|p|²/m is under 0.01 eV. The first transition at that point whose mean Kane energy is 1 eV or more lies 0.36 eV higher.", "Some polarisation reaches 1 per μm at 2.60 eV, and at 3.91 eV all of them do, a spread of 1.32 eV. The first polarisation lies at 54° from c and the last along b, 90° apart.", "Up to 10 eV, the mean ε₂, smoothed by 0.1 eV, has peaks of 13 at 3.0 eV, 0.27 at 4.7 eV, 1.4 at 6.7 eV and 4.7 at 7.8 eV.", "The mean index rises by 0.4515 from 656 to 486 nm, for an Abbe number of 2.4, which doesn't count, since the crystal absorbs at or near those wavelengths.", "Sunlight (AM1.5G) offers 5.6 mA/cm² above the band gap of 2.55 eV, of which a film 500 nm thick on a mirror, with no reflection at its front, absorbs 4.5. With only the radiative loss of a perfect absorber with that gap, a film's efficiency would be 9.2%. That is as uncertain as the absorption near the edge.", "The shift exceeds the gap that it corrects, so the strength of the absorption near the edge is uncertain. Where that absorption is strong, the index is uncertain too, even at long wavelengths. In a magnet one shift for all transitions is crude, and those within an ion's own shell, which colour many such crystals, are missing.", "The remaining notes are on the crystal's structure and ground state.", "Without a U, the gap in r²SCAN of a compound with moments on an open d shell can be several times too narrow."]}, "run_times": {"this_property": ["HSE06 single point with band energies (16 atoms, 30 k-points, bands at 7 k-points, spin-polarised): 64 s on 16 vCPUs (Intel Xeon).", "r²SCAN single point with independent-particle optics (16 atoms, 160 k-points, 40-point k-mesh for the optics, 126 bands, k·p interpolation between the k-points, spin-polarised): 58 s on 16 vCPUs (Intel Xeon).", "r²SCAN single point with independent-particle optics (16 atoms, 160 k-points, 1 k-point for the optics, 32 empty bands, spin-polarised): 58 s on 16 vCPUs (Intel Xeon).", "Together these used 48 vCPU-minutes."]}}